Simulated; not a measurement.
{"formula": "Sc3AgN", "space_group": "I4/mcm", "property": "electric field gradients and quadrupole couplings", "method": {"name": "r²SCAN", "program": "dft", "known_error": "In our tests on 74 crystals, 83 quadrupole couplings of various elements lay typically 10% from the measured ones, and within 25% four times in five, though small ones can be far off."}, "notes": ["The gradients are for atoms at rest. Vzz is the tensor's principal value of largest size. A coupling is the size of eQVzz/h, for the isotope's tabulated quadrupole moment Q (Stone, IAEA, INDC(NDS)-0833, 2021). A site's number counts its element's sites in the structure's order."], "caution": "Some of these results are doubtful; see the notes after them.", "values": {"sites": {"Sc1": {"Vzz_1e21_V_per_m2": -6.62, "asymmetry": 0.0, "Vzz_axis": "along c (towards a neighbouring N)", "isotope": "45Sc", "quadrupole_coupling_size_MHz": 35.2, "highest_NQR_line_MHz": 7.54}, "Sc2": {"Vzz_1e21_V_per_m2": -5.65, "asymmetry": 0.57, "Vzz_axis": "at right angles to c (towards a neighbouring N)", "isotope": "45Sc", "quadrupole_coupling_size_MHz": 30.0, "highest_NQR_line_MHz": 6.22}, "Ag": {"Vzz_1e21_V_per_m2": -1.27, "asymmetry": 0.0}, "N": {"Vzz_1e21_V_per_m2": 0.09, "asymmetry": 0.0, "isotope": "14N", "quadrupole_coupling_size_MHz": 0.046, "highest_NQR_line_MHz": 0.034}}}, "structure": {"cell": {"a": 6.201, "c": 8.92}, "sites": [["Sc", "4a", 0, 0, 0.25], ["Sc", "8h", 0.2033, 0.7033, 0], ["Ag", "4b", 0, 0.5, 0.25], ["N", "4c", 0, 0, 0]], "relaxed_in": "r²SCAN", "starting_structure": "a calculated one from the Open Quantum Materials Database"}, "ground_state": {"method": "r²SCAN", "program": "dft", "energy_above_hull_meV_per_atom": 0, "magnetic_order": "none"}, "notes_on_the_results": {"notes": ["At Ag and N, a coarser mesh of k-points may change the gradient by up to a quarter, or by 0.04 × 10²¹ V/m² where it is small.", "The remaining notes are on the crystal's structure and ground state.", "The crystal's relaxation began in space group C2/c with 10 atoms in the primitive cell, and ended within 0.03 Å of the higher symmetry of space group I4/mcm."]}, "run_times": {"this_property": ["r²SCAN single point with electric field gradients, 2 runs (10 atoms): 17 s (10×10×10 k-mesh) and 33 s (13×13×13 k-mesh) on 16 vCPUs (AMD EPYC)."]}}